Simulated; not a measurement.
{"material": "amorphous SiO₂/largely crystalline HfO₂ with an oxide layer of 75% B and 25% Ce", "family": "dipole layers between amorphous silica and largely crystalline hafnia", "design": {"dopant": "B", "codopant": "Ce", "share": 25}, "added_cations_1e14_per_cm2": {"B": 5.44, "Ce": 1.81}, "method": "Learned potentials made this structure. NEP89 quenched the two films, and PET-MAD relaxed them, and then, with every mass set to 25 u, melted the middle of the stack at 5000 K, held it at 3200 K for 4.5 ps, cooled it to 1400 K in 9 ps and then to 100 K, and relaxed it. r²SCAN at 500 eV (PAW, Γ point, dipole correction) then relaxed it for up to 12 steps, towards 0.12 eV/Å. Atoms tagged 0 stayed where the potentials put them, and those tagged 2 moved as one body. The undoped stacks' and crystalline oxides' values were calculated beforehand in the DFT code, with the same PAW files. A threshold shift is the vacuum step of a blank, which is the same stack with a layer of HfO₂, less this stack's.", "check_against_measurements": "This method missed its check: for six elements, differences between mean shifts were 0.32 V off, where 0.25 was allowed and predicting no change gives 0.44. That supports a large change's direction, and not its size. The other quantities are unchecked. No measured shift was compared for B. No measured shift was compared for Ce.", "limits": "There is no silicon channel, gate metal or fixed charge, and the layer was put at the interface by hand. The potentials have no explicit long-range electrostatics. PET-MAD's energies favour large dipoles more than r²SCAN's do, so it probably exaggerates differences between layers. The slab's free faces can set its gap. The melt's height is fixed by an assumed volume for each oxide, which the added thickness mostly repeats.", "note": "This is one small glass. Its step scatters from glass to glass by 0.6 to 1.2 V, depending on the layer, so only the mean of many is a prediction. A state's shares are as the DFT code divides it among the atoms, and another division would give other shares.", "zero_of_the_shifts": "The blank only adds HfO₂ to HfO₂, which should shift nothing, yet its vacuum step lies 0.26 ± 0.05 V from that of the stack with no layer, for an unknown cause. So the zero of these shifts is unsure by about that much, and those from the blank were mostly more negative than the measured ones.", "threshold_shift_of_all_cells_V": {"mean": -0.508, "standard_error": 0.073, "cells": 122, "mean_from_the_stack_with_no_layer": -0.241}, "r2SCAN": {"vacuum_step_hafnia_less_silica_eV": 0.211, "slab_gap_eV": 0.271, "highest_filled_state_shares": {"O": 0.94, "Si": 0.01, "Hf": 0.03, "Ce": 0.0, "B": 0.02}, "lowest_empty_state_shares": {"O": 0.04, "Si": 0.0, "Hf": 0.0, "Ce": 0.96, "B": 0.0}, "threshold_shift_V": -1.804, "largest_force_left_eV_per_angstrom": 0.149, "dopants": {"B": {"effective_coordination_number": 2.97, "oxygen_bond_angstrom": 1.362, "share_of_its_oxygens_on_Si": 0.38, "share_of_its_oxygens_on_Hf": 0.44}, "Ce": {"effective_coordination_number": 3.31, "oxygen_bond_angstrom": 2.08, "share_of_its_oxygens_on_Si": 0.71, "share_of_its_oxygens_on_Hf": 0.14}}, "Si_O_Si_bridges": 40, "oxygens_on_one_Si": 16, "O_O_bonds": 0}, "structure_from_the_learned_potentials": {"cell_angstrom": [10.5, 10.5, 29.0], "elements": "O O O Si O O Si O O Si Si Si O O Si Si O Si O Si O Si Si Si O O Si O Si O O O Si Si O O Si O O Si O O Si O O O O O O O O O O Si O Si Si O O Si O O O O O O O O Si O O O O O O O Hf Hf Hf Hf Hf Hf O Hf O Hf O O O O Hf O Hf O O O Hf O O Hf O O O O O O Hf Hf O O O O Hf Hf O O O O O O O O O O Hf O O O O O Hf Hf Hf Hf O Hf O Hf O O O O O Hf Ce O O B O B B O Ce B O O O O O O O B B O O", "tags": "100100001000001110111101111100100010100001000010111100110001100001110101211222212111111212221122221122111111212121212111212221212211222212121221111111111111111111111", "positions_angstrom": [[7.97, 10.366, 14.657], [1.394, 6.51, 7.559], [8.62, 4.161, 5.302], [0.839, 6.936, 11.176], [8.257, 10.079, 8.841], [5.277, 7.773, 5.773], [3.845, 8.242, 6.341], [9.301, 0.424, 6.74], [4.952, 8.416, 10.188], [4.896, 7.31, 9.052], [1.675, 0.043, 8.927], [8.517, 4.153, 8.429], [9.757, 8.275, 7.473], [2.667, 0.768, 7.89], [8.095, 10.456, 10.428], [6.226, 3.111, 13.465], [6.801, 1.749, 14.06], [6.628, 7.547, 6.627], [4.446, 5.883, 9.632], [8.749, 9.09, 15.302], [2.472, 1.956, 12.291], [6.48, 5.571, 18.91], [4.367, 3.67, 6.344], [5.555, 9.137, 11.504], [9.084, 9.522, 11.298], [0.17, 5.622, 11.759], [7.626, 3.009, 10.756], [0.729, 8.275, 12.101], [2.022, 5.938, 6.176], [6.277, 7.185, 8.194], [6.608, 10.228, 10.942], [3.202, 4.806, 6.21], [3.911, 0.792, 6.879], [8.727, 9.536, 7.391], [4.074, 2.134, 10.091], [3.847, 7.892, 7.945], [10.023, 9.266, 12.608], [3.892, 2.138, 5.921], [4.679, 3.568, 7.934], [0.535, 7.675, 8.279], [0.061, 2.708, 6.47], [7.232, 3.521, 12.212], [7.195, 4.681, 5.972], [7.486, 8.92, 6.559], [1.434, 8.998, 8.523], [0.747, 5.16, 5.459], [5.15, 4.867, 18.134], [3.81, 9.864, 6.099], [0.112, 7.141, 9.74], [8.489, 1.545, 10.849], [9.162, 3.554, 15.371], [4.868, 2.752, 12.644], [7.202, 4.192, 7.51], [10.064, 4.243, 6.121], [6.175, 7.972, 12.447], [3.688, 5.728, 11.066], [5.148, 2.332, 8.862], [7.341, 6.294, 5.911], [0.371, 0.977, 8.726], [3.697, 2.732, 11.566], [1.863, 0.188, 10.501], [2.702, 7.331, 5.587], [9.688, 4.899, 7.572], [8.979, 2.593, 8.546], [5.714, 4.137, 5.494], [2.439, 6.748, 11.045], [4.736, 6.074, 12.217], [8.308, 4.346, 10.03], [9.943, 1.676, 7.594], [6.495, 2.581, 9.688], [5.21, 1.019, 7.875], [4.413, 9.9, 12.304], [10.021, 0.796, 23.698], [7.251, 8.847, 17.781], [1.501, 1.566, 17.948], [1.272, 3.19, 21.683], [3.024, 4.607, 22.164], [1.272, 1.944, 23.27], [8.278, 7.189, 23.274], [3.051, 0.42, 18.497], [6.524, 4.608, 22.163], [8.492, 2.559, 19.62], [10.28, 3.422, 12.399], [9.873, 5.452, 18.213], [10.068, 9.542, 19.967], [10.291, 0.335, 17.884], [9.645, 7.155, 19.427], [8.283, 8.438, 21.691], [3.08, 1.831, 19.971], [1.274, 5.717, 21.883], [10.025, 9.853, 22.176], [1.275, 8.439, 21.69], [1.317, 2.905, 19.545], [6.315, 6.996, 19.696], [10.028, 8.485, 23.653], [3.023, 8.487, 23.646], [8.273, 1.942, 23.268], [3.022, 3.24, 23.639], [6.688, 0.98, 16.311], [4.782, 3.058, 19.514], [10.022, 3.238, 23.644], [4.773, 0.469, 21.88], [9.894, 5.644, 16.23], [7.827, 5.666, 18.084], [2.664, 10.284, 15.094], [1.11, 6.702, 18.1], [4.771, 8.34, 19.592], [2.73, 5.522, 18.124], [4.775, 5.721, 21.875], [9.75, 1.567, 16.427], [6.521, 3.238, 23.634], [1.185, 4.227, 18.044], [3.021, 9.855, 22.173], [5.186, 5.656, 15.772], [3.028, 6.044, 23.692], [6.468, 9.64, 20.092], [8.275, 0.465, 21.884], [6.512, 1.925, 19.604], [0.242, 0.202, 12.889], [4.672, 9.649, 18.07], [3.023, 0.799, 23.695], [9.954, 4.261, 20.022], [1.271, 0.467, 21.886], [4.771, 3.195, 21.68], [6.523, 9.856, 22.172], [8.939, 3.342, 17.776], [6.525, 6.045, 23.691], [5.977, 4.242, 14.571], [8.279, 3.19, 21.682], [8.276, 5.718, 21.88], [8.285, 8.626, 19.556], [6.335, 0.426, 18.15], [4.772, 1.945, 23.264], [4.776, 7.191, 23.27], [10.024, 6.043, 23.696], [10.025, 4.604, 22.168], [10.244, 1.659, 19.763], [1.275, 7.19, 23.275], [3.067, 4.367, 19.896], [6.526, 8.487, 23.644], [3.04, 9.585, 20.105], [4.774, 8.443, 21.688], [6.521, 0.798, 23.693], [1.195, 8.172, 19.477], [0.476, 1.785, 11.35], [4.612, 1.731, 17.99], [9.691, 9.396, 16.557], [10.247, 4.758, 12.74], [6.565, 4.387, 20.063], [9.63, 4.835, 15.207], [6.91, 7.946, 16.789], [8.347, 0.533, 18.662], [2.575, 10.166, 13.29], [9.283, 2.806, 16.521], [5.097, 6.987, 14.327], [1.46, 9.544, 18.096], [3.205, 7.125, 19.344], [3.132, 4.233, 11.246], [9.492, 8.561, 13.935], [9.871, 5.279, 13.914], [7.647, 7.92, 15.646], [7.158, 0.882, 15.054], [5.354, 7.015, 13.025], [5.84, 7.136, 16.977], [3.344, 5.484, 16.247]]}, "structure_after_r2SCAN": {"cell_angstrom": [10.5, 10.5, 29.0], "elements": "O O O Si O O Si O O Si Si Si O O Si Si O Si O Si O Si Si Si O O Si O Si O O O Si Si O O Si O O Si O O Si O O O O O O O O O O Si O Si Si O O Si O O O O O O O O Si O O O O O O O Hf Hf Hf Hf Hf Hf O Hf O Hf O O O O Hf O Hf O O O Hf O O Hf O O O O O O Hf Hf O O O O Hf Hf O O O O O O O O O O Hf O O O O O Hf Hf Hf Hf O Hf O Hf O O O O O Hf Ce O O B O B B O Ce B O O O O O O O B B O O", "tags": "100100001000001110111101111100100010100001000010111100110001100001110101211222212111111212221122221122111111212121212111212221212211222212121221111111111111111111111", "positions_angstrom": [[7.917, 10.177, 14.381], [1.394, 6.51, 7.559], [8.62, 4.161, 5.302], [0.85, 6.725, 11.039], [8.257, 10.079, 8.841], [5.277, 7.773, 5.773], [3.845, 8.242, 6.341], [9.301, 0.424, 6.74], [4.916, 8.421, 10.202], [4.896, 7.31, 9.052], [1.675, 0.043, 8.927], [8.517, 4.153, 8.429], [9.757, 8.275, 7.473], [2.667, 0.768, 7.89], [8.166, 10.424, 10.453], [6.222, 3.028, 13.392], [6.903, 1.656, 13.825], [6.628, 7.547, 6.627], [4.528, 5.841, 9.578], [8.616, 8.893, 15.111], [2.445, 1.922, 12.312], [6.384, 5.477, 18.625], [4.367, 3.67, 6.344], [5.557, 9.05, 11.557], [9.408, 9.768, 11.322], [0.296, 5.306, 11.499], [7.632, 3.01, 10.72], [0.718, 7.968, 12.035], [2.022, 5.938, 6.176], [6.277, 7.185, 8.194], [6.756, 10.02, 11.052], [3.202, 4.806, 6.21], [3.911, 0.792, 6.879], [8.727, 9.536, 7.391], [4.097, 2.028, 10.087], [3.847, 7.892, 7.945], [10.234, 9.079, 12.633], [3.892, 2.138, 5.921], [4.679, 3.568, 7.934], [0.535, 7.675, 8.279], [0.061, 2.708, 6.47], [7.142, 3.55, 12.132], [7.195, 4.681, 5.972], [7.486, 8.92, 6.559], [1.434, 8.998, 8.523], [0.747, 5.16, 5.459], [5.028, 4.803, 17.854], [3.81, 9.864, 6.099], [0.04, 7.08, 9.681], [8.461, 1.535, 10.823], [9.155, 3.444, 15.062], [4.814, 2.588, 12.66], [7.202, 4.192, 7.51], [10.064, 4.243, 6.121], [6.124, 7.816, 12.422], [3.695, 5.63, 10.957], [5.148, 2.332, 8.862], [7.341, 6.294, 5.911], [0.371, 0.977, 8.726], [3.678, 2.654, 11.532], [1.884, 0.176, 10.494], [2.702, 7.331, 5.587], [9.688, 4.899, 7.572], [8.979, 2.593, 8.546], [5.714, 4.137, 5.494], [2.435, 6.615, 10.796], [4.67, 5.944, 12.168], [8.306, 4.359, 10.02], [9.943, 1.676, 7.594], [6.503, 2.586, 9.653], [5.21, 1.019, 7.875], [4.46, 9.856, 12.416], [9.908, 0.685, 23.376], [7.12, 8.772, 17.508], [1.33, 1.482, 17.624], [1.159, 3.078, 21.36], [2.912, 4.495, 21.842], [1.159, 1.832, 22.948], [8.165, 7.077, 22.951], [2.939, 0.334, 18.053], [6.411, 4.496, 21.841], [8.36, 2.452, 19.327], [10.191, 3.215, 12.262], [9.73, 5.355, 17.919], [9.971, 9.437, 19.62], [10.161, 0.235, 17.626], [9.458, 7.027, 19.112], [8.17, 8.326, 21.369], [2.973, 1.724, 19.58], [1.161, 5.606, 21.561], [9.912, 9.741, 21.854], [1.162, 8.327, 21.368], [1.195, 2.793, 19.234], [6.241, 6.886, 19.431], [9.915, 8.373, 23.331], [2.91, 8.375, 23.324], [8.16, 1.83, 22.946], [2.908, 3.128, 23.316], [6.561, 0.781, 15.997], [4.661, 2.94, 19.204], [9.909, 3.126, 23.322], [4.66, 0.357, 21.557], [9.764, 5.586, 15.926], [7.659, 5.545, 17.687], [3.035, 10.706, 15.651], [0.972, 6.606, 17.84], [4.673, 8.234, 19.265], [2.578, 5.421, 17.857], [4.662, 5.61, 21.553], [9.581, 1.414, 16.105], [6.408, 3.126, 23.312], [1.045, 4.128, 17.736], [2.908, 9.743, 21.85], [5.082, 5.508, 15.701], [2.915, 5.932, 23.37], [6.342, 9.541, 19.773], [8.162, 0.353, 21.562], [6.375, 1.814, 19.34], [0.663, -0.148, 13.092], [4.576, 9.562, 17.767], [2.91, 0.687, 23.372], [9.815, 4.156, 19.697], [1.158, 0.355, 21.563], [4.658, 3.083, 21.358], [6.41, 9.744, 21.85], [8.827, 3.226, 17.457], [6.412, 5.933, 23.369], [5.949, 4.114, 14.521], [8.166, 3.078, 21.36], [8.163, 5.606, 21.558], [8.174, 8.508, 19.265], [6.217, 0.328, 17.883], [4.659, 1.833, 22.942], [4.663, 7.079, 22.948], [9.911, 5.931, 23.374], [9.912, 4.493, 21.846], [10.119, 1.556, 19.474], [1.162, 7.078, 22.952], [2.938, 4.26, 19.583], [6.413, 8.375, 23.322], [2.911, 9.484, 19.741], [4.661, 8.332, 21.366], [6.408, 0.686, 23.37], [1.132, 8.114, 19.167], [0.419, 1.438, 11.525], [4.538, 1.676, 17.64], [9.538, 9.222, 16.367], [10.24, 4.578, 12.514], [6.492, 4.27, 19.732], [9.557, 4.748, 14.925], [6.718, 7.863, 16.563], [8.22, 0.468, 18.372], [3.016, 10.595, 13.807], [9.187, 2.682, 16.221], [4.954, 6.882, 14.271], [1.35, 9.442, 17.738], [3.099, 7.027, 19.026], [3.157, 4.131, 11.135], [9.439, 8.358, 13.791], [9.814, 5.189, 13.619], [7.458, 7.768, 15.415], [7.144, 0.715, 14.798], [5.264, 6.885, 12.988], [5.608, 7.122, 16.815], [3.212, 5.322, 15.98]]}, "run_times": ["melt and quench of 2 cells with the learned potential PET-MAD, 64 runs (165 atoms): 2,127 to 4,550 s each on 4 vCPUs (AMD EPYC, Intel Xeon).", "r²SCAN relaxation, 126 runs (165 atoms): 375 to 9,217 s each on 16 vCPUs (AMD EPYC, Intel Xeon).", "HSE06 single point, 3 runs (165 atoms): 893 to 955 s each on 16 vCPUs (Intel Xeon).", "r²SCAN relaxation, with no result as it passed its time limit: 21,604 s on 16 vCPUs (Intel Xeon)."]}